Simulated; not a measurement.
{"formula": "Li2CoSiO4", "space_group": "Pna2_1", "property": "lattice thermal conductivity", "of": {"temperature_K": 300}, "method": {"name": "the phonons' Boltzmann equation with three-phonon, four-phonon and isotope scattering but none by spins, and wave-like tunnelling between branches, on forces from r²SCAN+U", "program": "The DFT code, phono3py 4.13 and FourPhonon 1.3, with our own scripts for the force constants", "known_error": "In our test of r²SCAN near 300 K on 44 crystals that are bonded in three dimensions, it lay typically 13% above single crystals' measured values and 50% above polycrystals', and one in ten was off by a factor of 2. None of those was a metal or a magnet, or held hydrogen."}, "notes": ["The conductivity is a mean over directions, for the perfect lattice as it is at 0 K, whether or not that survives to this temperature.", "The force constants were fitted to the forces in 36 randomly displaced supercells, with Born charges found by perturbation theory with PBEsol+U, on the crystal as relaxed in that, with a U of 3.32 eV on Co.", "The strongest bonds set the cubic forces' share, which says little of a loosely held atom.", "The carriers' medians are weighted by the heat that each mode carries, and that of the free path needn't be the product of the other two. These medians follow whichever modes still carry the heat, so more scattering can raise them.", "Branches are counted from the lowest at each wavevector.", "The phonons' mesh has 147 wavevectors, and a listed mode's share of the heat is that of all its equivalent wavevectors together. The modes nearest Γ also stand for the longer waves that the mesh misses, so their shares, and those of the lowest frequencies, depend on the mesh.", "Tunnelling between branches is in the conductivity, and is left out of the shares of the heat and of the medians.", "The crystal is taken as perfectly ordered, and any mixing of its elements on one kind of site, as in a solid solution, would usually lower the conductivity, and greatly if their masses differ widely.", "An element's sites are numbered in the order in which the structure lists them.", "The heat capacity and the diffusivity too are the vibrations' alone.", "Wavevectors q are in the reciprocal axes of the conventional cell.", "The remaining notes are on the crystal's structure and ground state.", "In our tests on oxides, the gap in r²SCAN with a U missed measured ones by 0.5 eV on average, and was about as often too wide as too narrow.", "r²SCAN+U can choose the wrong magnetic order, or give one to a crystal that really has none."], "structure": {"cell": {"a": 10.677, "b": 6.233, "c": 4.934}, "sites": [["Li", "4a", 0.0784, 0.243, 0], ["Li", "4a", 0.1621, 1.0006, 0.4997], ["Co", "4a", 0.1648, 0.4937, 0.4971], ["Si", "4a", 0.0861, 0.7502, 0.9927], ["O", "4a", 0.0588, 0.2469, 0.601], ["O", "4a", 0.0889, 0.7503, 0.6612], ["O", "4a", 0.1584, 0.5318, 0.0952], ["O", "4a", 0.1576, 0.9656, 0.1036]], "relaxed_in": "r²SCAN+U (U = 2.3 eV on Co)", "starting_structure": "a calculated one from the Materials Project"}, "values": {"conductivity_W_per_m_K": 12, "conductivity_by_axis_W_per_m_K": {"a": 10, "b": 11, "c": 14}, "isotopically_pure_conductivity_W_per_m_K": 12, "conductivity_in_100_nm_grains_W_per_m_K": 6.0, "conductivity_by_axis_within_one_100_nm_grain_W_per_m_K": {"a": 5.3, "b": 5.8, "c": 7.0}, "frequency_below_which_heat_is_carried_in_100_nm_grains_cm-1": {"50%": 87, "90%": 174}, "percent_of_heat_by_the_lowest_three_branches_in_100_nm_grains": 64, "lattice_thermal_diffusivity_mm2_per_s": 4.2, "isochoric_heat_capacity_MJ_per_m3_K": 2.76, "heat_carriers": {"median_free_path_nm": 79, "median_speed_km_per_s": 3.5, "median_lifetime_ps": 20, "percent_of_heat_capacity_that_carries_half_the_heat": 0.74}, "frequency_below_which_heat_is_carried_cm-1": {"50%": 69, "90%": 119}, "percent_of_heat_by_frequency_cm-1": {"0 to 40": 21, "40 to 60": 21, "60 to 80": 17, "80 to 100": 22, "100 to 120": 10, "120 to 140": 2, "140 to 160": 1, "160 to 180": 1, "180 to 200": 1, "over 200": 4}, "percent_of_heat_by_branch": {"1": 33, "2": 32, "3": 11, "4": 6, "5": 8, "6": 1, "7 to 96": 9}, "modes_that_carry_the_most_heat": [{"branch": 2, "at": "q = (0, 0, 1/7)", "equivalent_wavevectors": 2, "frequency_cm-1": 36, "speed_km_per_s": 3.7, "lifetime_ps": 120, "percent_of_heat": 4.8}, {"branch": 1, "at": "q = (0, 1/7, 0)", "equivalent_wavevectors": 2, "frequency_cm-1": 29, "speed_km_per_s": 3.9, "lifetime_ps": 120, "percent_of_heat": 3.8}, {"branch": 1, "at": "q = (0, 1/7, 1/7)", "equivalent_wavevectors": 4, "frequency_cm-1": 45, "speed_km_per_s": 3.6, "lifetime_ps": 58, "percent_of_heat": 3.6}, {"branch": 2, "at": "q = (1/3, 0, 0)", "equivalent_wavevectors": 2, "frequency_cm-1": 39, "speed_km_per_s": 3.6, "lifetime_ps": 80, "percent_of_heat": 3.5}, {"branch": 2, "at": "q = (0, 1/7, 0)", "equivalent_wavevectors": 2, "frequency_cm-1": 30, "speed_km_per_s": 4.0, "lifetime_ps": 100, "percent_of_heat": 3.5}, {"branch": 1, "at": "q = (0, 0, 1/7)", "equivalent_wavevectors": 2, "frequency_cm-1": 34, "speed_km_per_s": 3.5, "lifetime_ps": 93, "percent_of_heat": 3.3}, {"branch": 1, "at": "q = (1/3, 0, 1/7)", "equivalent_wavevectors": 4, "frequency_cm-1": 53, "speed_km_per_s": 3.6, "lifetime_ps": 50, "percent_of_heat": 3.3}, {"branch": 2, "at": "q = (1/3, 1/7, 1/7)", "equivalent_wavevectors": 8, "frequency_cm-1": 62, "speed_km_per_s": 3.8, "lifetime_ps": 25, "percent_of_heat": 3.3}], "heat_capacity_weighted_anharmonic_linewidth_percent_of_frequency": 1.2, "cubic_forces_at_classical_thermal_displacements_percent_of_harmonic": 17, "four_phonon_percent_of_heat_carrying_phonons_scattering": 5, "tunnelling_percent_of_conductivity": 3}, "ground_state": {"method": "r²SCAN+U", "program": "dft", "energy_above_hull_meV_per_atom": 0, "magnetic_order": "antiferromagnetic"}, "notes_on_the_results": {"notes": ["The forces are those of the antiferromagnetic state that was calculated, at 0 K. Its spins or orbitals then have less symmetry than the crystal, so the fit averages the force constants over their domains, and misses the harmonic forces by 0.3%. Heat that the spins carry is left out, and so is their scattering of phonons. That scattering would lower the lattice's part, above all where the spins are disordered. In our test at 300 K, MnF₂, MnO and MnTe, and NiO and Fe₂O₃ with a U, came out at 0.7 to 1.4 times their measured conductivities, but Cr₂O₃ at 3.4 times.", "The conductivity would be 5% higher without four-phonon scattering, and unchanged in the relaxation-time approximation.", "Our own correction for the longest sound waves, which phono3py's mesh samples poorly, gives 19% of the conductivity.", "The grains' walls are taken to scatter every phonon. The conductivity in grains includes 0.37 W/(m K) of tunnelling, which was calculated again with the walls' scattering added to the modes' widths. The values by axis within one grain include tunnelling.", "Tunnelling isn't calculated again for the mean values without four-phonon scattering and with one isotope of each element, but is held at 0.36 W/(m K).", "By the fitted force constants, the lowest optical mode at Γ is 87 cm⁻¹, moving the atoms mostly along b, with 38% of its kinetic energy on O (10% on O3 and 10% on O1), 38% on Co and 17% on Si; and the lowest mode of the waves that double the cell, at q = (1/2, 0, 0), is 56 cm⁻¹, moving the atoms mostly along c, with 38% of its kinetic energy on Co, 38% on O and 17% on Si. A mode can be low because its atoms are heavy, so these shares needn't show which atom is held most loosely.", "A separate calculation of its harmonic spectrum, by frozen waves, found no imaginary mode at its own wavevectors."]}, "run_times": {"this_property": ["Drawing of randomly displaced supercells: 8 s on 4 vCPUs (AMD EPYC).", "r²SCAN+U single point, 40 runs (spin-polarised): from 27 s (192 atoms, 1 k-point) to 5.0 min (320 atoms, 4 k-points) on 16 vCPUs, summing to 66 min.", "PBEsol+U single point, 2 runs (64 atoms, spin-polarised): 36 s (16 k-points) and 2.8 min (60 k-points) on 4 vCPUs (Intel Xeon 6975P-C).", "PBEsol+U single point (64 atoms, 16 k-points, spin-polarised): 32 s on 16 vCPUs (AMD EPYC).", "PBEsol+U search for the lowest filling of the orbitals (64 atoms, 4 k-points, spin-polarised, light settings): 3.5 min on 4 vCPUs (Intel Xeon Platinum 8259CL).", "PBEsol+U relaxation (64 atoms, 16 k-points, spin-polarised, 5 steps): 5 s on one H100 GPU.", "PBEsol+U single point with band energies (64 atoms, 60 k-points, bands at 68 k-points, spin-polarised): 2.8 min on 16 vCPUs (Intel Xeon).", "PBEsol+U single point with band energies (64 atoms, 60 k-points, bands at 22 k-points, spin-polarised): 4.5 min on 4 vCPUs (Intel Xeon 6975P-C).", "PBEsol+U DFPT permittivity and Born charges with their ground state (64 atoms, 16 k-points, further k-points of its own for the field's response, spin-polarised): 81 s on 16 vCPUs (Intel Xeon).", "phono3py and FourPhonon, phonon Boltzmann transport with three-phonon scattering and randomly sampled four-phonon processes, after a fit of force constants to given forces (32 atoms, 147 three-phonon q-points): 8.1 min on 16 vCPUs (AMD EPYC).", "Together these used 22 vCPU-hours and 5 s of an H100."]}}